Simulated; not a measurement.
{"formula": "Co8Ga", "space_group": "I4/mmm", "property": "relaxed structure and formation energy", "method": {"name": "r²SCAN", "program": "dft", "known_error": "On magnetic metals in our tests, it missed measured formation enthalpies by 0.08 eV per atom and volumes by 2% on average. Its competing phases and elements may have used one too. Put on one zero, their energies agreed within 0.13 meV per atom in nine of ten, but about one magnetic run in fifty ended in another state."}, "notes": ["A learned potential took the relaxation's first steps, and DFT finished it. No distortion of lower symmetry was looked for, except any that an order of spins or orbitals brings, so the crystal may be unstable against one.", "The hull is built from a list of measured and predicted phases of these elements, in the same method. Most of those were relaxed by a learned potential and then loosely by DFT, which in a few left the potential's cell as it was.", "In our tests the cohesive energies of 22 transition metals missed by 0.4 eV per atom on average, and a compound carries its elements' errors in proportion.", "The states at the Fermi level are averaged over about 0.1 eV.", "A label such as Co1 counts that element's sites, in the structure's order.", "The formation energy is relative to ferromagnetic fcc Co (lower in r²SCAN than its usual form) and α-Ga.", "Our list of phases has no other structure of this formula, so none was compared.", "r²SCAN puts the magnetic metals Cr, Fe and Co too low in energy beside many of their compounds, so one that has been made can seem unstable, most of all where that element is among its competing phases. In our tests, the formation energies of CoSb, Co₂P, Zr₂Co, HfCo₂, FeGe, FeSi and Cr₃Si lay about 0.1 to 0.2 eV per atom above measured ones, but those of Pt's alloys with Cr or Fe (CrPt₃, FePt, FePt₃ and Fe₃Pt) lay about as far below.", "r²SCAN can give a metal moments that are too large, or that the real one lacks, and can choose the wrong order."], "structure": {"cell": {"a": 7.51, "c": 3.543}, "sites": [["Co", "8h", 0.3279, 0.3279, 0], ["Co", "8i", 0.3391, 0, 0], ["Ga", "2a", 0, 0, 0]], "relaxed_in": "r²SCAN", "before_relaxation": {"source": "a calculated one from the Alexandria database", "space_group": "I4/mmm", "cell": {"a": 7.529, "c": 3.548}, "sites": [["Co", "8h", 0.3278, 0.3278, 0], ["Co", "8i", 0.3399, 0, 0], ["Ga", "2a", 0, 0, 0]]}}, "values": {"formation_energy_eV_per_atom": -0.019, "energy_above_hull_meV_per_atom": 23, "cohesive_energy_eV_per_atom": 4.54, "band_gap_eV": 0.0, "states_at_fermi_level_per_eV_per_atom": 0.59, "unenhanced_sommerfeld_coefficient_mJ_per_K2_per_mol_of_atoms": 1.38, "density_g_per_cm3": 8.99, "volume_Å3_per_atom": 11.1, "magnetic_order": "ferromagnetic", "kind_of_order_is_decided_in_this_method": true, "net_moment_μB_per_formula_unit": 13.98, "dimensions_of_bonding": 3, "is_polar": false, "nearest_neighbours_Å": {"Co–Co": 2.42, "Co–Ga": 2.55}, "neighbours": {"Co1": "10 Co at 2.42 to 2.58 Å and 2 Ga at 2.55 Å [cuboctahedron]", "Co2": "11 Co (1 at 2.42, 6 at 2.46 and 4 at 2.53 Å) and 1 Ga at 2.55 Å [cuboctahedron]", "Ga": "12 Co at 2.55 Å [cuboctahedron]"}, "shortest_distances_of_other_pairs_Å": {"Ga–Ga": 3.54}, "lowest_mixture_of_other_formulas": [{"formula": "Co", "share_of_atoms": 0.778}, {"formula": "CoGa", "space_group": "Pm-3m", "share_of_atoms": 0.222, "formation_energy_eV_per_atom": -0.189, "structure_is_from": "the Materials Project"}], "energy_above_that_mixture_meV_per_atom": 23}, "notes_on_the_results": {"notes": ["The relaxed crystal is itself among the listed phases, one from Alexandria."]}, "run_times": {"relaxation_and_ground_state": ["The learned potential PET-OMat, first guess at the structure, which DFT may not use (9 atoms): 9 s on 4 vCPUs (AMD EPYC).", "r²SCAN single point, 6 runs (9 atoms): from 6 s (81 k-points, spin-polarised) to 25 s (1,029 k-points, spin-polarised) on 4 vCPUs (AMD EPYC), summing to 82 s.", "r²SCAN single point, 11 runs (spin-polarised): from 9 s (9 atoms, 648 k-points, light settings) to 44 s (18 atoms, 324 k-points, light settings) on 16 vCPUs (AMD EPYC), summing to 3.7 min.", "r²SCAN relaxation, 6 runs (spin-polarised): from 7 s (9 atoms, 375 k-points, 5 steps) to 69 s (18 atoms, 192 k-points, 17 steps) on 16 vCPUs (AMD EPYC), summing to 2.9 min.", "r²SCAN single point with band energies (9 atoms, 1,029 k-points, bands at 229 k-points, spin-polarised): 18 s on 16 vCPUs (AMD EPYC).", "Together these used 1.9 vCPU-hours."]}}